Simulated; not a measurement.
{"formula": "BiI3", "space_group": "R-3", "property": "an insulator's quasiparticle gap, as photoemission measures it", "method": {"name": "G₀W₀, starting from the crystal as relaxed in r²SCAN+rVV10", "program": "dft", "settings": {"start": "HSE06"}, "as_run": ["G₀W₀ from HSE06, by the DFT code, on the structure that r²SCAN+rVV10 relaxed in the DFT code, with the screening's full dependence on frequency and without spin–orbit coupling or phonons."], "by_quantity": ["band gap, least direct gap: G₀W₀ from HSE06"], "in_general": "One step of many-body perturbation theory corrects a starting functional's band edges for screened exchange and correlation. Excitons, phonons and spin–orbit coupling, which usually lower absorption edges, are left out. Started from r²SCAN it averaged 0.1 eV above 24 simple solids' measured gaps, and started from HSE06 0.3, scattering by 0.2. From r²SCAN, shallow filled d levels left gaps too narrow, by 1.4 eV in CuCl and 0.5 in ZnO, probably partly because our basis is incomplete. The DFT code calculates the quasiparticle levels. Our own scripts extrapolate them in plane waves and k-points, interpolate the corrections onto the crystal's denser bands, and for heavy atoms may estimate spin–orbit coupling from its effect in r²SCAN."}, "notes": ["G₀W₀ from HSE06, by the DFT code, on the structure that r²SCAN+rVV10 relaxed in the DFT code, with the screening's full dependence on frequency and without spin–orbit coupling or phonons."], "caution": "Some of these results are doubtful; see the notes after them.", "structure": {"cell": {"a": 7.55, "c": 20.871}, "sites": [["Bi", "6c", 0, 0, 0.1666], ["I", "18f", 0.0033, 0.3353, 0.9198]], "relaxed_in": "r²SCAN+rVV10", "starting_structure": "a measured one from the Crystallography Open Database"}, "values": {"band_gap_by_G₀W₀_from_HSE06_in_eV": 3.66, "least_direct_gap_by_G₀W₀_from_HSE06_in_eV": 3.68, "excess_of_the_least_direct_gap_over_the_band_gap_by_G₀W₀_from_HSE06_in_eV": 0.01}, "notes_on_the_results": {"notes": ["Band gap by G₀W₀: 3.66 eV, indirect, from a point near k = (0.04, 0.06, 1.01) to the zone-boundary point k = (0, 0, 1.5). At their nearest, the two edges' k-points lie 0.17 Å⁻¹ apart. The least direct gap is 3.68 eV, at a point near k = (0, 0, 1). Other k-points, in another valley or along a flat band, lie so near an edge in energy that whether the gap is direct is too close to tell. Taken at face value, the conduction band is 0.04 eV higher at a point near k = (0, 0, 0.5) than at the zone-boundary point k = (0, 0, 1.5). Here k is in the reciprocal axes of the conventional cell.", "In HSE06, G₀W₀'s two edge states lie 3.09 eV apart. With bare exact exchange in place of HSE06's exchange and correlation they would lie 8.2 eV apart, so screening takes back 4.5 eV. The quasiparticles' weights Z are 0.78 at the top and 0.80 at the bottom.", "Convergence: 16 k-points, with the screening and the empty bands cut off at 100 eV, give an unconverged 3.61 eV. Extrapolating the mesh, from 8 and 16 points, changes that by −0.01 eV. Extrapolating the basis, by runs with harder PAW files and cutoffs of up to 260 eV on a coarser mesh, from r²SCAN, and by a remainder that is fitted to higher cutoffs in small cells, changes it by +0.07 eV. An edge lies between the mesh's points, where the correction is interpolated. The numerical error is about ±0.06 eV, mostly from the basis.", "Spin–orbit coupling narrows r²SCAN's gap by 1.23 eV."], "on_the_method": {"caveats": ["An edge lies between the mesh's points, where the correction is interpolated. The numerical error is about ±0.06 eV, mostly from the basis."], "uncertainty_of_the_calculation": {"band gap": "0.06 eV"}}}, "run_times": {"this_calculation": ["G₀W₀@HSE06 quasiparticle energies with their ground state (8 atoms, 2×2×2 k-mesh, 846 bands, 100 eV screening cutoff): 61 s on 4 vCPUs (AMD EPYC).", "G₀W₀@HSE06 quasiparticle energies with their ground state (8 atoms, 16 k-points, 846 bands, 100 eV screening cutoff): 26 s on 16 vCPUs (AMD EPYC).", "G₀W₀@r²SCAN quasiparticle energies with their ground state, 3 runs (8 atoms, 1 k-point): from 7 s (846 bands, 100 eV screening cutoff) to 20 s (1,727 bands, 165 eV screening cutoff) on 4 vCPUs (AMD EPYC), summing to 38 s.", "G₀W₀@r²SCAN quasiparticle energies with their ground state (8 atoms, 1 k-point, 3,343 bands, 260 eV screening cutoff): 40 s on 16 vCPUs (Intel Xeon).", "r²SCAN+rVV10 single point with band energies (8 atoms, 3×3×3 k-mesh, bands at 2 k-points): 6 s on 4 vCPUs (AMD EPYC).", "r²SCAN single point, 2 runs (8 atoms): 5 s (3×3×3 k-mesh) and 10 s (5×5×5 k-mesh) on 4 vCPUs (AMD EPYC).", "r²SCAN single point with band energies, 4 runs (8 atoms, 3×3×3 k-mesh): from 5 s (bands at 4 k-points) to 12 s (bands at 52 k-points) on 4 vCPUs (AMD EPYC), summing to 37 s.", "r²SCAN+SOC single point with band energies (8 atoms, 3×3×3 k-mesh, with a search for the band edges over many further k-points): 12 s on 16 vCPUs (AMD EPYC).", "Together these used 31 vCPU-minutes."]}}